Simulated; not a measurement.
{"formula": "LaZn3As3", "space_group": "Pnma", "property": "point defect", "of": {"defect": "Zn on La's site"}, "method": {"name": "r²SCAN supercell at one k-point, searched from several starting structures in PBEsol, corrected for its size, and set against HSE06's band edges", "program": "VASP 6.6.1, with our DFT code for the band edges and the permittivity, and pydefect 0.10.1 for the correction"}, "notes": ["Charges from +1 to −1 were calculated, in a supercell of 84 atoms whose images lie 11.6 Å apart. There, at one mean-value k-point, away from Γ, VASP relaxed eight defect structures with PBEsol, and then, with r²SCAN, the best at each charge that the defect held. A relaxation stops, often at its first step in the second functional, once it is predicted to gain under 4 meV more in the first or 8 meV in the second, and that gain is counted. One that runs out of steps may have up to 50 meV left. The size correction (after Kumagai and Oba) uses a static permittivity of 23 to 32 by axis, from our DFT code's perturbation theory with r²SCAN. That functional gives this crystal a direct gap of only 0.50 eV, so the permittivity is a rough one, from a coarse k-mesh that avoids the points of high symmetry.", "Only the nearest neighbours are listed, so longer bonds may be left out."], "caution": "Some of these results are doubtful; see the notes after them.", "values": {"host_band_gap_eV": 0.44, "stable_charges": [0, -1], "transition_levels": [{"charges": "0/-1", "above_valence_band_eV": 0.01, "below_conduction_band_eV": 0.44, "kind": "shallow acceptor"}], "formation_energy_with_fermi_level_at_valence_band_top_eV": {"0": 0.87, "-1": 0.88}, "formation_energy_with_fermi_level_in_mid_gap_eV": 0.66, "growth_for_these_energies": {"favours_the_defect": "most", "chemical_potentials_from_elements_at_0_K_eV": {"Zn": -0.22, "La": -3.71}, "in_equilibrium_with": ["solid Zn₃As₂ from the Materials Project", "solid ZnAs₂ from the Materials Project"]}, "opposite_growth": {"chemical_potentials_from_elements_at_0_K_eV": {"Zn": -0.03, "La": -3.05}, "in_equilibrium_with": ["solid LaAs from the Materials Project", "solid LaZn₁₃ from the Materials Project"], "adds_to_formation_energy_eV": 0.48}}, "structure": {"cell": {"a": 12.613, "b": 4.1, "c": 11.563}, "sites": [["La", "4c", 0.1622, 0.25, 0.0602], ["Zn", "4c", 0.0511, 0.25, 0.7655], ["Zn", "4c", 0.2211, 0.25, 0.3485], ["Zn", "4c", 0.4339, 0.25, 0.9643], ["As", "4c", 0.138, 0.25, 0.5664], ["As", "4c", 0.3543, 0.25, 0.7634], ["As", "4c", 0.4139, 0.25, 0.382]], "relaxed_in": "r²SCAN", "starting_structure": "a measured one from the Crystallography Open Database"}, "ground_state": {"method": "r²SCAN", "program": "our DFT code", "energy_above_hull_meV_per_atom": 0, "magnetic_order": "none"}, "notes_on_the_results": {"notes": ["Aligned by the mean electrostatic potential, HSE06's valence-band top lies 0.08 eV below r²SCAN's, and its conduction-band bottom 0.02 eV above r²SCAN's, whose gap is 0.35 eV with the supercell's settings. Unless it is said below, a deep level stays put while those edges move, so its depth changes by that edge's shift.", "The level (0/−1) is shallow: no deeper state of its hole was found by a search that began in PBEsol, and a hydrogen-like model with a calculated band mass of 0.4 free-electron masses binds it by under 0.01 eV.", "At a charge of −1, it has 3 As at 2.42 to 2.45 Å and 1 Zn at 2.83 Å, where La had 7 As at 3.06 to 3.25 Å and 5 Zn at 3.42 to 3.69 Å (of which 4 Zn are now 3.81 to 4.72 Å away and 4 As are now 3.90 to 4.55 Å away), and lies 1.6 Å off the site.", "Much of the conduction-band bottom lies on La, whose 4f levels r²SCAN misplaces, so the defect's levels are less sure than usual.", "Another form of this crystal is 3 meV per atom lower, so this one may be unstable to a distortion that this supercell can't hold.", "The remaining notes are on the crystal's structure and ground state.", "In r²SCAN, a gap as narrow as this crystal's is often half the real one, or less."], "on_the_method": {"known_error": "This sort of defect wasn't checked systematically, but donors' levels deeper than 0.1 eV were 0.4 eV from measured ones on average, and anion vacancies' 0.6 eV; formation energies were 0.5 eV off for Schottky and Frenkel pairs, nearly all in halides, and a like calculation of neutral oxygen vacancies was 0.8 eV off."}}, "run_times": {"this_property": ["Our DFT code, r²SCAN single point (28 atoms, 20 k-points): 16 s on 4 vCPUs (Intel Xeon 6975P-C).", "Our DFT code, HSE06 single point with band energies (28 atoms, 24 k-points, bands at 1 k-point): 7.1 min on 32 vCPUs (Intel Xeon).", "Our DFT code, r²SCAN single point with band energies (28 atoms, 32 k-points, bands at 4 k-points): 42 s on 4 vCPUs (Intel Xeon).", "Our DFT code, r²SCAN DFPT permittivity and Born charges with their ground state (28 atoms, 12 k-points): 12 min on 16 vCPUs (Intel Xeon).", "Our DFT code, r²SCAN DFPT Γ-point phonons with their ground state (28 atoms, 12 k-points): 39 min on 16 vCPUs (Intel Xeon).", "pydefect, finite-size charge corrections, 7 runs: 2 s each on 4 vCPUs (AMD EPYC), summing to 14 s.", "Its runs, timed or not, include those on the perfect crystal, and any on an element, but not those behind its hull of competing phases."]}}